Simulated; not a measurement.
{"material": "amorphous Ti₅₀Zr₃₆Si₁₄ oxide", "nominal_atomic_percent": {"O": 66.67, "Si": 4.67, "Ti": 16.67, "Zr": 12.0}, "how_its_cells_were_made": "The learned potential PET-MAD-S 1.6 cooled 6 melts of about 100 atoms (starting temperature 3500 to 4000 K) at 77 to 87 K/ps, with its pressure corrected to DFT's, to 45% of their starting temperature, and then to 300 K in a few ps. VASP, in r²SCAN+rVV10 without spin, then relaxed each glass's atoms and volume at 0 K. Springs kept the hot anions from pairing. So fast a quench leaves more disorder than a real glass has, and the composition may really crystallise or unmix.", "cell": "Number 4 of 6. One cell's values scatter about the glass's.", "atoms_in_the_cell": {"O": 66, "Si": 5, "Ti": 16, "Zr": 12}, "structure": {"method": "A learned potential's quench, last relaxed in r²SCAN+rVV10 by our DFT code.", "cubic_cell_side_angstrom": 10.527, "positions_angstrom": {"O": [[10.22, 1.68, 8.54], [10.0, 4.16, 10.04], [4.52, 7.45, 0.75], [4.6, 2.25, 7.21], [4.83, 7.71, 3.33], [7.05, 6.98, 4.55], [6.44, 0.89, 2.21], [8.37, 10.04, 7.21], [2.88, 10.44, 5.29], [7.18, 6.61, 1.79], [8.24, 0.17, 0.01], [10.38, 0.13, 5.16], [8.73, 5.26, 6.39], [3.85, 9.8, 2.05], [7.81, 2.17, 3.65], [10.41, 3.04, 4.27], [8.44, 7.93, 10.18], [8.85, 2.03, 6.35], [6.77, 2.2, 0.26], [2.38, 6.55, 3.21], [2.28, 2.05, 9.77], [7.67, 9.67, 4.59], [3.29, 0.13, 7.86], [2.84, 9.49, 10.0], [6.25, 3.63, 2.21], [5.16, 10.08, 4.55], [1.0, 3.1, 1.54], [0.34, 0.55, 0.62], [1.54, 2.4, 6.27], [7.25, 7.42, 7.38], [6.53, 1.08, 6.0], [2.51, 5.77, 8.54], [6.63, 3.97, 5.96], [9.46, 10.25, 2.66], [4.89, 2.08, 4.32], [0.65, 8.08, 1.46], [10.43, 5.52, 1.91], [4.95, 5.0, 4.09], [4.94, 5.07, 7.48], [2.82, 3.46, 4.13], [10.26, 6.6, 8.32], [9.72, 8.03, 6.16], [7.31, 1.46, 8.45], [1.92, 7.79, 6.54], [5.02, 0.74, 9.78], [5.38, 9.64, 7.18], [0.8, 8.57, 4.15], [3.84, 4.84, 1.48], [6.32, 9.02, 1.58], [0.91, 10.33, 7.29], [3.71, 2.23, 1.81], [0.43, 5.65, 4.73], [6.1, 9.08, 9.73], [1.73, 4.89, 0.03], [8.83, 2.53, 1.41], [4.22, 3.82, 9.83], [4.13, 7.6, 8.54], [1.61, 0.88, 3.15], [4.54, 7.37, 5.79], [10.47, 9.27, 9.33], [7.4, 3.85, 8.87], [9.19, 7.54, 3.27], [0.68, 4.6, 7.05], [3.0, 5.29, 5.79], [8.31, 5.0, 3.51], [6.11, 6.1, 9.67]], "Si": [[7.77, 0.98, 7.01], [4.79, 8.51, 1.95], [7.88, 6.52, 3.24], [0.37, 4.44, 0.87], [7.24, 2.37, 1.96]], "Ti": [[1.43, 9.4, 5.72], [6.75, 7.48, 0.22], [3.85, 6.47, 4.21], [9.52, 9.28, 4.23], [2.78, 3.15, 0.48], [0.63, 6.99, 2.85], [4.53, 3.76, 2.7], [6.47, 0.07, 0.34], [0.13, 1.4, 6.7], [0.76, 5.17, 8.74], [4.43, 0.46, 6.43], [3.3, 6.74, 7.1], [6.59, 0.63, 4.15], [10.26, 6.24, 6.28], [4.33, 9.49, 8.97], [1.4, 3.91, 5.11]], "Zr": [[4.58, 3.79, 5.81], [4.09, 5.91, 10.01], [8.43, 3.71, 4.93], [9.8, 9.35, 0.73], [10.46, 1.6, 2.64], [8.72, 2.36, 9.8], [5.56, 2.57, 9.05], [6.93, 5.36, 7.62], [3.53, 0.73, 3.34], [6.35, 8.38, 5.74], [1.47, 0.22, 9.32], [9.06, 8.41, 8.16]]}}, "density": {"method": "The volume that VASP's r²SCAN+rVV10 gave after the learned potential's quench.", "known_error": "It was 4% from the measured density (root mean square) in 45 oxide glasses and dense films.", "g_per_cm3": 4.35}, "thermal_conductivity": {"method": "Calculated by the harmonic theory of Allen and Feldman, in r²SCAN+rVV10 without spin, by our plane-wave PAW DFT code. That relaxed the cell's atoms again at its volume, to 0.003 eV/Å, and found its force constants by perturbation theory, at 500 eV and Γ. They were interpolated to 4×4×4 wavevectors, with the long-ranged forces of the Born charges. A mode's diffusivity sums its couplings to the others by the heat flux, and we gave that sum's delta function a Gaussian's standard deviation of 1.2 meV, which is four spacings of the lower half of the modes. The modes have Bose–Einstein statistics, and the structure is frozen at every temperature. Anharmonicity, the long free paths of sound waves, any electrons' heat and a film's interfaces are left out.", "known_error": "It usually reads low, and it failed its check on films. For about 55 bulk oxide glasses at room temperature, it gave a median 0.8 of the measured value, and 0.65 to 1.1 for eight in ten. About a quarter of those were measured as diffusivities, which we multiplied by our own heat capacities. For 19 oxide and nitride films the median was 0.8 too, but that range was 0.5 to 1.6, and it predicted the changes between one laboratory's films no better than assuming none. In–Zn and In–Ga–Zn oxides read 0.45 to 0.75, and no oxide of Hf or Zr could be checked. Other temperatures are nearly unchecked, and the cold values can be much lower still, as Si₃N₄'s was at 100 K.", "at_300_k_w_per_m_k": 1.04, "along_x_y_and_z_at_300_k_w_per_m_k": [1.06, 0.977, 1.09], "by_temperature_w_per_m_k": {"100 K": 0.476, "150 K": 0.689, "200 K": 0.845, "250 K": 0.959, "300 K": 1.04, "400 K": 1.15, "500 K": 1.21, "600 K": 1.24}}, "dielectric_response": {"method": "Perturbation theory in r²SCAN+rVV10 by our DFT code, on a shifted 2×2×2 mesh, with the ions' part from the harmonic modes at Γ. One soft mode can dominate that part in a cell.", "known_error": "These weren't themselves checked against measurements. In 356 oxide cells both constants were a median 2% above those of a method in VASP, whose static constant erred by about 25% against measured oxides. That one was 1.6 to 1.8 times too high for five of nine films with much La or Zr, and only 0.4 to 0.6 of the four highest measured constants, those of Nb₂O₅, SrTa₂O₆, LaLuO₃ and a bismuth borate.", "electronic_dielectric_constant": 4.71, "static_dielectric_constant": 24.9, "mean_born_charges_e": {"O": -2.47, "Si": 3.99, "Ti": 4.84, "Zr": 5.48}}, "run_times": ["r²SCAN+rVV10 relaxation, perturbation theory with a field and Allen–Feldman sums in our DFT code (99 atoms): 509 s on 16 vCPUs (AMD EPYC)."]}